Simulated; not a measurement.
{"formula": "Cu2CoSnS4", "space_group": "I-42m", "property": "the optical frequencies, with the atoms that move in each", "method": {"name": "lattice dynamics at Γ, starting from the crystal as relaxed in r²SCAN0", "program": "our DFT code", "run_in": "r²SCAN0", "as_run": ["Our DFT code calculated the vibrations at Γ from displacements in r²SCAN0, for the relaxed crystal, in its magnetic order and averaged over that order's domains. The force constants come from a coarser k-mesh than usual, on which soft polar vibrations come out too soft."], "in_general": "The harmonic frequencies at the zone centre of the primitive cell are calculated in the ground state's own method and magnetic order, for a metal or an insulator. They leave out the longitudinal shift, anharmonicity and the rest of the zone, so they can't show that a crystal is stable. Against 15 or more crystals' measurements, r²SCAN's and HSE06's highest frequency was typically 2 or 3% off, more if soft. Our DFT code gives the force constants, or VASP the forces on displaced atoms, from which our own scripts take them. The scripts impose the crystal's symmetry and the acoustic sum rule, and find the modes."}, "structure": {"cell": {"a": 5.403, "c": 10.835}, "sites": [["Cu", "4d", 0, 0.5, 0.25], ["Co", "2a", 0, 0, 0], ["Sn", "2b", 0, 0, 0.5], ["S", "8i", 0.2441, 0.2441, 0.1296]], "relaxed_in": "r²SCAN0", "starting_structure": "a measured one from the Crystallography Open Database"}, "values": {"lowest_optical_vibration_at_Γ_in_cm⁻¹": 82, "highest_vibration_at_Γ_without_the_longitudinal_shift_in_cm⁻¹": 367}, "notes_on_the_results": {"notes": ["Our DFT code calculated the vibrations at Γ from displacements in r²SCAN0, for the relaxed crystal, in its magnetic order and averaged over that order's domains. The force constants come from a coarser k-mesh than usual, on which soft polar vibrations come out too soft.", "Optical vibrations at Γ in cm⁻¹, each with the element that has the largest share of its kinetic energy: 82 (×2, 51% Cu), 85 (91% Cu), 106 (×2, 75% Cu), 113 (42% Sn), 151 (70% Cu), 173 (×2, 41% Co), 245 (×2, 76% S), 274 (100% S), 304 (×2, 76% S), 304 (91% S), 305 (100% S), 323 (59% S), 343 (100% S), 355 (×2, 82% S), 367 (85% S). In a polar crystal these are the transverse frequencies.", "Each element's frequency in cm⁻¹, if one of its atoms moved in every primitive cell, all in step, with the other atoms held, as a root mean square over sites and directions: Cu 127, Co 198, Sn 180 and S 289. The root mean square of all the frequencies at Γ, with the three acoustic ones as zero, is 234 cm⁻¹."]}, "run_times": {"this_calculation": ["Our DFT code, r²SCAN0 finite-difference Γ-point phonons with their ground state (16 atoms, 15 k-points, spin-polarised): 98 min on 32 vCPUs (AMD EPYC)."]}}